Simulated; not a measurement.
{"material": "Os(0001) on Mo₂N(101) (anti-anatase structure)", "family": "metal films on conducting carbides and nitrides", "design": {"metal": "Os(0001)", "substrate": "Mo2N(101)"}, "interface": "Os(0001) on Mo₂N(101) (anti-anatase structure)", "metal_structure": "hcp", "model": "A clean film on a clean face, at 0 K. It is strained to a common cell with at least six of its atoms to a layer, and never to a smaller one or a multiple of that, even where the two lattices match, so it usually meets the face at many different sites. The work of adhesion is the work to part them, or twice the metal's surface energy if that is less. The contact angle follows from it by the Young–Dupré equation.", "method": "r²SCAN+rVV10 with PAW at 450 eV, in the DFT code. The learned potential PET-MAD searched for the face's reconstruction and the film's placing, and DFT relaxed the lowest that it found, with the ceramic's lower half held and the film's outer layers rigid. There is no dipole correction. Each material's crystal and surface energy, and an insulator's band edges, were calculated once beforehand, and aren't among this design's timed runs.", "check_against_measurements": {"summary": "The work of adhesion was compared with published wetting, mostly read at second hand (Samsonov 1980, Xiao 1996, Nicholas 1998, Frage 2002, and others). Nearly all is of liquid drops, whose works were divided by 0.78, the median ratio of the liquids' measured tensions to the calculated surface energies. Only six pairs on these crystals were scored, too few for a verdict. Changes between Ag, Cu, Co and Ni on TiN were 0.89 J/m² off, against 1.68 for predicting none. The one change of substrate was 2.7 J/m² off, against a single doubtful angle for Co on ZrN, so the least change is supported only for a change of metal. On TiN and TiC, Ag, Cu, Co and Sn came out 0.5 to 1.2 J/m² too high. Pairs that reacted in the laboratory or were disputed were left out, though some are allowed here, such as Co on TiC. The angle was not scored, and the height is unchecked. Those six are all on the rock salt structure. Two that were found later, Cu on Mo₂C and Ag on Ti₂SnC, were missed by 0.1 and 0.2 J/m². The second was calculated to wet fully, so its value is just twice silver's surface energy. The other structures are unchecked, as are films of Sb, Bi and compounds.", "properties": {"work of adhesion": {"bar": "missed, with an error in a change of 1.30 J/m² where at most 0.45 was allowed, on 4 independent changes where 8 were needed", "least_change_taken_as_resolved": "1.5 J/m²"}}}, "work_of_adhesion_J_per_m2": 4.32, "work_to_part_J_per_m2": 4.32, "work_to_part_before_sides_relax_J_per_m2": 5.55, "work_to_part_by_PET_MAD_J_per_m2": 3.61, "given_back_as_sides_relax_J_per_m2": {"film": 0.46, "ceramic": 0.78}, "contact_angle_degrees": 79, "metal_surface_energy_J_per_m2": 3.64, "ceramic_surface_energy_mean_of_both_faces_J_per_m2": 2.63, "first_layer_above_highest_ceramic_atom_angstrom": 1.92, "first_layer_to_nearest_ceramic_atom": {"Os–Mo": {"least_angstrom": 2.49, "mean_angstrom": 2.69, "film_atoms": 12, "film_atoms_near_the_least": 10, "near_means_within_angstrom": 0.35}, "Os–N": {"least_angstrom": 1.98, "mean_angstrom": 2.84, "film_atoms": 12, "film_atoms_near_the_least": 4, "near_means_within_angstrom": 0.35}}, "in_the_top_angstrom_of_a_cell_of_the_bare_face": "1 N and 1 Mo", "area_angstrom2": 76.2, "film_principal_strains": [0.0372, -0.0513], "angle_as_laid_between_film_shortest_in_plane_bond_and_face_shortest_repeat_degrees": 0.0, "k_mesh": [3, 3, 1], "crystals": ["Mo₂N is indexed in I41/amd, with a = 4.248 Å, c = 7.903 Å, as DFT relaxed it. It started from the Crystallography Open Database's entry 1541975, which PET-MAD relaxed first."], "structure_relaxed_by_PET_MAD": {"cell_angstrom": [[-3.635, -7.678, 0.0], [8.11, -3.839, 0.0], [0.0, 0.0, 29.607]], "elements": ["Mo", "Mo", "Mo", "Mo", "N", "N", "N", "N", "N", "N", "N", "N", "Mo", "Mo", "Mo", "Mo", "Mo", "Mo", "Mo", "Mo", "Mo", "Mo", "Mo", "Mo", "Mo", "Mo", "Mo", "Mo", "N", "N", "N", "N", "N", "N", "N", "N", "Mo", "Mo", "Mo", "Mo", "Mo", "Mo", "Mo", "Mo", "Mo", "Mo", "Mo", "Mo", "Mo", "Mo", "Mo", "Mo", "N", "N", "N", "N", "N", "N", "N", "N", "Mo", "Mo", "Mo", "Mo", "Mo", "Mo", "Mo", "Mo", "Mo", "Mo", "Mo", "Mo", "Os", "Os", "Os", "Os", "Os", "Os", "Os", "Os", "Os", "Os", "Os", "Os", "Os", "Os", "Os", "Os", "Os", "Os", "Os", "Os", "Os", "Os", "Os", "Os", "Os", "Os", "Os", "Os", "Os", "Os", "Os", "Os", "Os", "Os", "Os", "Os", "Os", "Os", "Os", "Os", "Os", "Os", "Os", "Os", "Os", "Os", "Os", "Os"], "positions_angstrom": [[0.931, -7.499, 5.693], [2.749, -3.659, 5.693], [5.895, -7.499, 5.693], [7.712, -3.659, 5.693], [1.841, -5.582, 5.5], [3.659, -1.743, 5.5], [6.805, -5.582, 5.5], [4.987, -9.421, 5.5], [-0.752, -6.705, 6.407], [1.065, -2.866, 6.407], [4.211, -6.705, 6.407], [6.029, -2.866, 6.407], [0.201, -4.809, 6.519], [2.019, -0.969, 6.519], [5.165, -4.809, 6.519], [3.347, -8.648, 6.519], [-2.34, -5.95, 7.386], [-0.522, -2.111, 7.386], [2.624, -5.95, 7.386], [4.441, -2.111, 7.386], [0.314, -7.211, 8.244], [2.132, -3.372, 8.244], [5.278, -7.211, 8.244], [7.096, -3.372, 8.244], [-0.308, -4.564, 9.161], [1.509, -0.724, 9.161], [4.655, -4.564, 9.161], [2.838, -8.403, 9.161], [-1.33, -6.432, 9.241], [0.487, -2.593, 9.241], [3.633, -6.432, 9.241], [5.451, -2.593, 9.241], [1.153, -7.596, 10.17], [2.971, -3.756, 10.17], [6.117, -7.596, 10.17], [7.934, -3.756, 10.17], [1.974, -5.634, 10.222], [3.792, -1.795, 10.222], [6.938, -5.634, 10.222], [5.12, -9.474, 10.222], [-0.574, -6.802, 11.218], [1.303, -2.949, 11.186], [4.425, -6.817, 11.184], [6.263, -2.967, 11.114], [-1.019, -4.197, 12.016], [0.857, -0.424, 12.025], [3.948, -4.207, 12.047], [2.149, -8.077, 12.027], [1.37, -5.353, 12.757], [3.133, -1.472, 12.925], [6.283, -5.387, 12.912], [4.635, -9.218, 12.904], [0.446, -7.246, 12.984], [2.321, -3.459, 12.98], [5.442, -7.3, 13.05], [7.296, -3.491, 12.874], [-0.414, -4.421, 15.281], [0.445, -1.754, 15.626], [3.45, -5.018, 15.216], [1.743, -9.426, 15.597], [-1.014, -6.221, 14.147], [0.684, -2.853, 13.97], [3.698, -6.541, 13.906], [5.694, -2.599, 13.736], [1.29, -7.7, 14.79], [3.615, -2.951, 15.413], [-2.214, -3.626, 15.266], [-3.831, -7.709, 14.76], [1.418, -5.151, 15.451], [2.197, -0.81, 15.448], [5.483, -4.887, 15.435], [3.799, -9.103, 15.473], [6.29, -10.678, 17.497], [7.74, -12.999, 17.698], [2.182, -8.95, 17.564], [3.648, -11.126, 17.558], [5.06, -13.382, 17.588], [6.589, -15.572, 17.695], [1.057, -11.403, 17.718], [2.449, -13.674, 17.657], [3.902, -15.904, 17.503], [8.942, -10.496, 17.579], [-0.178, -14.004, 16.846], [4.902, -8.466, 17.669], [4.923, -10.126, 19.751], [6.33, -12.326, 19.746], [8.995, -12.015, 19.797], [2.311, -10.416, 19.768], [3.719, -12.678, 19.756], [5.119, -14.935, 19.733], [7.762, -14.582, 19.844], [1.051, -13.021, 19.793], [2.508, -15.24, 19.813], [7.552, -9.794, 19.707], [6.562, -17.204, 19.742], [3.49, -7.863, 19.759], [6.296, -10.767, 21.952], [7.717, -13.007, 21.952], [2.241, -8.848, 21.952], [3.662, -11.087, 21.952], [5.084, -13.327, 21.952], [6.506, -15.566, 21.952], [1.029, -11.407, 21.952], [2.451, -13.646, 21.952], [3.872, -15.886, 21.952], [8.929, -10.447, 21.952], [-0.182, -13.966, 21.952], [4.874, -8.528, 21.952], [4.944, -10.127, 24.107], [6.366, -12.367, 24.107], [8.999, -12.047, 24.107], [2.311, -10.447, 24.107], [3.732, -12.687, 24.107], [5.154, -14.926, 24.107], [7.787, -14.606, 24.107], [1.099, -13.007, 24.107], [2.521, -15.246, 24.107], [7.577, -9.807, 24.107], [6.576, -17.166, 24.107], [3.522, -7.888, 24.107]]}, "structure_relaxed_by_DFT": {"cell_angstrom": [[-3.635, -7.678, 0.0], [8.11, -3.839, 0.0], [0.0, 0.0, 29.607]], "elements": ["Mo", "Mo", "Mo", "Mo", "N", "N", "N", "N", "N", "N", "N", "N", "Mo", "Mo", "Mo", "Mo", "Mo", "Mo", "Mo", "Mo", "Mo", "Mo", "Mo", "Mo", "Mo", "Mo", "Mo", "Mo", "N", "N", "N", "N", "N", "N", "N", "N", "Mo", "Mo", "Mo", "Mo", "Mo", "Mo", "Mo", "Mo", "Mo", "Mo", "Mo", "Mo", "Mo", "Mo", "Mo", "Mo", "N", "N", "N", "N", "N", "N", "N", "N", "Mo", "Mo", "Mo", "Mo", "Mo", "Mo", "Mo", "Mo", "Mo", "Mo", "Mo", "Mo", "Os", "Os", "Os", "Os", "Os", "Os", "Os", "Os", "Os", "Os", "Os", "Os", "Os", "Os", "Os", "Os", "Os", "Os", "Os", "Os", "Os", "Os", "Os", "Os", "Os", "Os", "Os", "Os", "Os", "Os", "Os", "Os", "Os", "Os", "Os", "Os", "Os", "Os", "Os", "Os", "Os", "Os", "Os", "Os", "Os", "Os", "Os", "Os"], "positions_angstrom": [[0.931, -7.499, 5.693], [2.749, -3.659, 5.693], [5.895, -7.499, 5.693], [7.712, -3.659, 5.693], [1.841, -5.582, 5.5], [3.659, -1.743, 5.5], [6.805, -5.582, 5.5], [4.987, -9.421, 5.5], [-0.752, -6.705, 6.407], [1.065, -2.866, 6.407], [4.211, -6.705, 6.407], [6.029, -2.866, 6.407], [0.201, -4.809, 6.519], [2.019, -0.969, 6.519], [5.165, -4.809, 6.519], [3.347, -8.648, 6.519], [-2.34, -5.95, 7.386], [-0.522, -2.111, 7.386], [2.624, -5.95, 7.386], [4.441, -2.111, 7.386], [0.314, -7.211, 8.244], [2.132, -3.372, 8.244], [5.278, -7.211, 8.244], [7.096, -3.372, 8.244], [-0.308, -4.564, 9.161], [1.509, -0.724, 9.161], [4.655, -4.564, 9.161], [2.838, -8.403, 9.161], [-1.33, -6.432, 9.241], [0.487, -2.593, 9.241], [3.633, -6.432, 9.241], [5.451, -2.593, 9.241], [1.153, -7.596, 10.17], [2.971, -3.756, 10.17], [6.117, -7.596, 10.17], [7.934, -3.756, 10.17], [1.974, -5.634, 10.222], [3.792, -1.795, 10.222], [6.938, -5.634, 10.222], [5.12, -9.474, 10.222], [-0.575, -6.81, 11.195], [1.34, -2.936, 11.18], [4.427, -6.808, 11.18], [6.27, -2.976, 11.1], [-0.975, -4.206, 12.008], [0.855, -0.407, 11.994], [3.973, -4.224, 12.046], [2.168, -8.1, 11.993], [1.368, -5.355, 12.735], [3.135, -1.461, 12.896], [6.251, -5.396, 12.889], [4.592, -9.204, 12.898], [0.456, -7.246, 12.936], [2.368, -3.479, 13.048], [5.449, -7.329, 13.052], [7.269, -3.517, 12.872], [-0.445, -4.445, 15.231], [0.414, -1.75, 15.602], [3.425, -5.139, 15.299], [1.675, -9.439, 15.57], [-1.025, -6.239, 14.108], [0.686, -2.87, 13.982], [3.665, -6.581, 13.921], [5.647, -2.617, 13.707], [1.304, -7.729, 14.736], [3.509, -3.058, 15.265], [-2.249, -3.679, 15.287], [-3.852, -7.727, 14.739], [1.37, -5.207, 15.433], [2.173, -0.789, 15.359], [5.46, -4.936, 15.416], [3.765, -9.122, 15.443], [6.21, -10.78, 17.485], [7.669, -13.089, 17.625], [2.131, -8.977, 17.504], [3.582, -11.165, 17.521], [5.016, -13.389, 17.57], [6.497, -15.57, 17.647], [0.988, -11.446, 17.656], [2.425, -13.716, 17.622], [3.86, -15.952, 17.477], [8.847, -10.56, 17.496], [-0.227, -13.966, 17.046], [4.837, -8.546, 17.617], [4.883, -10.169, 19.715], [6.3, -12.376, 19.703], [8.95, -12.06, 19.722], [2.258, -10.469, 19.713], [3.671, -12.717, 19.717], [5.077, -14.97, 19.683], [7.721, -14.642, 19.775], [1.009, -13.073, 19.725], [2.457, -15.295, 19.755], [7.508, -9.854, 19.647], [6.523, -17.25, 19.649], [3.452, -7.908, 19.713], [6.259, -10.818, 21.858], [7.68, -13.057, 21.858], [2.204, -8.898, 21.858], [3.625, -11.138, 21.858], [5.047, -13.377, 21.858], [6.468, -15.617, 21.858], [0.992, -11.458, 21.858], [2.414, -13.697, 21.858], [3.835, -15.937, 21.858], [8.892, -10.498, 21.858], [-0.22, -14.017, 21.858], [4.837, -8.578, 21.858], [4.907, -10.178, 24.013], [6.328, -12.418, 24.013], [8.962, -12.098, 24.013], [2.274, -10.498, 24.013], [3.695, -12.737, 24.013], [5.117, -14.977, 24.013], [7.75, -14.657, 24.013], [1.062, -13.057, 24.013], [2.484, -15.297, 24.013], [7.54, -9.858, 24.013], [6.538, -17.216, 24.013], [3.485, -7.938, 24.013]]}, "notes_on_the_results": {"warnings": ["Relaxed from where they part, the two sides would give 4.51 J/m². The work to part is less, since a side lies lower when it's relaxed as it was first made."]}, "run_times": ["search of a film's placings with PET-MAD (120 atoms): 152 s on 16 vCPUs (AMD EPYC).", "r²SCAN+rVV10 relaxation of a slab, 5 runs (48 to 120 atoms): 39 to 925 s each on 16 vCPUs (AMD EPYC, Intel Xeon)."]}